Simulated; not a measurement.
{"step": "CH3OH* + O* → CH3O* + OH*", "covered_by": "O*, 6 in the cell, or 5.9 a nm²", "face": "Ru(0001)", "about": "Part of a network of reactions for the thermal atomic layer deposition of Ru on itself. The slab was cut from the crystal at rev-vdW-DF2's lattice (a = 2.711, c = 4.276 Å), and is 6.4 Å thick, with its lowest 50% of atoms held. In rev-vdW-DF2's tests of this slab with Cl, CO and an adatom, a finer k-mesh than the energies' moved an energy of adsorption by up to 0.01 eV (0.5%), a wider cell (where the site was the same) by 0.01 eV (0.6%), and more held layers by 0.07 eV (3.3%), where the percentages are of those energies' mean size.", "method": "Plane-wave PAW DFT in our DFT code. rev-vdW-DF2 made the structures and vibrations, from starts that learned potentials proposed, and r²SCAN+rVV10, optB88-vdW and RPBE are single points on those structures. optB88-vdW is close kin to rev-vdW-DF2, so their agreement shows little. RPBE has no dispersion, so it binds large fragments too weakly, to the slab and to each other. A star marks what is adsorbed. Energies are electronic, with no zero-point energy unless they say so. PET-MAD ran with D3 dispersion. The slab is Ru64, with its lowest 32 atoms held, in a cell of 1.02 nm² by 22.5 Å, with a dipole correction. Its k-mesh is 2×2 shifted for structures and 3×3 shifted for energies, which are extrapolated from a Gaussian smearing of 0.2 eV. Each energy had a search for lower electronic states. rev-vdW-DF2's also tested for a magnet, and the other methods have spin only where it found one. In a bond or a structure the slab's atoms are marked (s) and the layer's (l), and z is from the slab's highest atom under the layer alone. Atoms count as bonded within 1.22 times the sum of their covalent radii plus 0.1 Å, and hollows of different stacking aren't told apart. Wavenumbers are with the slab held still, so by the reduced mass the stretch of a bond to one of its atoms is too low, by up to about half where that atom is much the lighter. The layer is held still too, so the stretch of a heavy atom's bond to one of its light atoms can be several times too low. The layer's copies are spectators, and whatever the equation names is added to them. Every structure has that same count, which stay whole on the slab but are arranged anew, and its energy is taken against the layer alone, as its own search arranged it, which needn't be the lowest way. What is added can squeeze the spectators into the rest of a small cell, which can cost more than on a wide face at this coverage. Only a metal atom that is added, bare or in a complex, may bond to spectators, and not if one of its ligands is their like. Any other bond to one counts as another species, and so as another step. Whether such a layer would form, or last at a process's temperature, isn't tested here. Each reactant and product is at its lowest found, in a cell of its own with the whole layer.", "the_layer_alone_in_rev-vdW-DF2": {"copies_by_their_bonds": {"O to 3 Ru": 6}}, "search": "The learned potential PET-MAD began 18 scans and 40 guesses with the bonds half made, tried tops in 64 further arrangements of the spectators, and refined the lowest. DFT tried 3 of its lowest paths, and a lower one may exist. Moves between sites, of the spectators too, are taken to be faster than the step.", "known_errors": ["Against 15 barriers of small molecules on Ru, Rh, Ir and NiAl, derived from measurements (three are those of functionals that match molecular beams, one of them RPBE), the mean absolute error was 0.41 eV (46% of the mean size) in rev-vdW-DF2, 0.50 (55%) in r²SCAN+rVV10, 0.35 (39%) in optB88-vdW and 0.16 (18%) in RPBE. On average rev-vdW-DF2 put the 7 from the gas 0.56 eV (77%) too low, the 5 splittings on the surface 0.29 eV (31%) too low and the 3 recombinations 0.28 eV (22%) too high. In rev-vdW-DF2, 29 differences between them of over 0.2 eV (0.87 on average) were 58% off, and 86% had the right sign. So rev-vdW-DF2 missed our pass mark (0.2 eV and 25%, with differences under 50% off and 85% right in sign). RPBE met it. Trends between faces are barely tested. No measured case had a halogen, a precursor or a large ligand, or was on Mo or a silicide.", "That check is of clean faces. Among spectators only two values were checked, water's binding among O on Ru and CO's barrier to burning among O on Rh (with 0.44 of a layer, against the measured 0.5), and the mean absolute error was 0.18 eV (20% of the mean size) in rev-vdW-DF2, 0.33 (37%) in r²SCAN+rVV10, 0.18 (21%) in optB88-vdW and 0.27 (30%) in RPBE. These are too few for a pass.", "A lower arrangement may exist. A fragment that is no step's reactant has seldom had such a start.", "Of 161 random states and tops on covered faces, a search twice as long from another seed found one lower by over 0.1 eV for 29 (18%), by 1.12 eV at most, and only a higher one for 25. It found one for 1 of the 2 that had none.", "In 14 random cases with no spin in the narrower cells, VASP's r²SCAN+rVV10 gave the saddles' heights over their two ends within 0.008 eV of this program's on average (1.0% of their mean size), and 0.04 eV at worst."], "outcome": "The top is a saddle that was converged on DFT's forces, with a negative curvature along its mode. DFT relaxations from its two sides gave the structures before and after it. Those could stop at 0.05 eV/Å, so either may be a shelf and no true minimum.", "top_above_the_reactants_eV": {"covered": {"rev-vdW-DF2": 0.36, "r²SCAN+rVV10": 0.39, "optB88-vdW": 0.38, "RPBE": 0.44, "range": "0.08 eV, 20% of their mean size (0.03 eV without RPBE)"}, "clean": {"rev-vdW-DF2": 0.47, "r²SCAN+rVV10": 0.56, "optB88-vdW": 0.48, "RPBE": 0.53}}, "top_above_the_products_eV": {"covered": {"rev-vdW-DF2": 0.06, "r²SCAN+rVV10": 0.06, "optB88-vdW": 0.05, "RPBE": 0.0, "range": "0.06 eV, of values near zero (0.01 eV without RPBE)"}, "clean": {"rev-vdW-DF2": 0.44, "r²SCAN+rVV10": 0.52, "optB88-vdW": 0.43, "RPBE": 0.32}}, "reaction_energy_eV": {"covered": {"rev-vdW-DF2": 0.3, "r²SCAN+rVV10": 0.33, "optB88-vdW": 0.33, "RPBE": 0.44, "range": "0.14 eV, 40% of their mean size (0.03 eV without RPBE)", "signs": "agree"}, "clean": {"rev-vdW-DF2": 0.04, "r²SCAN+rVV10": 0.04, "optB88-vdW": 0.05, "RPBE": 0.21}}, "rise_of_the_top_from_the_clean_face_eV": {"rev-vdW-DF2": 0.29, "r²SCAN+rVV10": 0.28, "optB88-vdW": 0.29, "RPBE": 0.4, "range": "0.12 eV, 38% of their mean size (0.01 eV without RPBE)", "signs": "agree"}, "rates": {"about": "By transition-state theory, at kT/h over the highest in free energy of the top and the two sides, with no tunnelling, diffusion or count of equivalent paths. Where two fragments meet, a constant is per site, and is to be multiplied by both coverages. The adsorbate's atoms vibrate harmonically on a rigid slab, with imaginary modes and those under 50 cm⁻¹ raised to that, which understates the entropy of what is loosely bound. They leave out the layer's own vibrations and the entropy of its arrangements.", "°C": [200, 300, 400], "forward": {"rev-vdW-DF2_zero_point_change_to_the_top_eV": -0.14, "rev-vdW-DF2_prefactor_over_the_top_at_300_°C_per_s": "3.4e+12", "log10_rate_constant_per_s": {"rev-vdW-DF2": [10.2, 10.7, 11.0], "r²SCAN+rVV10": [9.9, 10.3, 10.7], "optB88-vdW": [10.0, 10.5, 10.8], "RPBE": [9.0, 9.8, 10.3], "range": [1.2, 0.9, 0.7], "range_without_RPBE": [0.3, 0.4, 0.3]}}, "backward": {"rev-vdW-DF2_zero_point_change_to_the_top_eV": -0.09, "rev-vdW-DF2_prefactor_over_the_top_at_300_°C_per_s": "2.7e+12", "log10_rate_constant_per_s": {"rev-vdW-DF2": [12.7, 12.7, 12.6], "r²SCAN+rVV10": [12.7, 12.7, 12.6], "optB88-vdW": [12.8, 12.7, 12.7], "RPBE": [13.0, 13.1, 13.1], "range": [0.3, 0.4, 0.5], "range_without_RPBE": [0.1, 0.0, 0.1]}}}, "in_rev-vdW-DF2": {"apart": {"CH3OH*": "O to 1 Ru", "O*": "O to 3 Ru", "CH3O*": "O to 3 Ru", "OH*": "O to 3 Ru"}, "along_the_path": {"before": {"eV_against_the_top_on_the_structures_mesh": -0.38, "parting_O5–H6_Å": 0.99, "forming_H6–O7_Å": 1.94, "bonded": "O to 1 Ru; O to 3 Ru"}, "top": {"eV_against_the_top_on_the_structures_mesh": 0.0, "parting_O5–H6_Å": 1.29, "forming_H6–O7_Å": 1.16, "bonded": "O to 1 Ru; O to 2 Ru"}, "after": {"eV_against_the_top_on_the_structures_mesh": -0.03, "parting_O5–H6_Å": 1.54, "forming_H6–O7_Å": 1.04, "bonded": "O to 1 Ru; O to 2 Ru"}}, "at_the_top": {"bonds_to_the_slab_Å": {"O5–Ru(s)": [2.05], "O7–Ru(s)": [2.05, 2.06]}, "own_bonds_Å": {"C1–H2": 1.1, "C1–H3": 1.1, "C1–H4": 1.1, "C1–O5": 1.43, "H6–O7": 1.16}, "bader_charge_e": -0.8, "bader_charges_e": {"C1": 0.47, "H2": 0.04, "H3": 0.02, "H4": 0.03, "O5": -1.03, "H6": 0.6, "O7": -0.94}, "work_function_eV": {"the_layer_alone": 5.8, "with_it": 5.46}, "wavenumbers_cm-1": "707i 83 114 152 186 222 327 380 544 642 1018 1119 1132 1194 1414 1426 1435 1505 2912 2982 3013", "to_the_nearest_spectators_Å": ["H2–O(l) 2.43", "O7–O(l) 2.95", "O7–O(l) 2.97"], "structure_Å": "C1 0.00 0.00 2.98; H2 1.07 -0.27 2.96; H3 -0.61 -0.91 2.87; H4 -0.24 0.48 3.94; O5 -0.28 0.94 1.93; H6 -1.43 1.51 1.96; O7 -2.38 2.02 1.54; Ru(s) -0.06 0.70 -0.09; Ru(s) -2.77 0.79 -0.05; Ru(s) -1.53 3.02 -0.05; O(l) 2.55 -0.85 1.12; O(l) -0.12 3.86 1.10; O(l) -2.69 -0.90 1.11"}}, "run_times": ["a search for a fragment's layers with the learned potential PET-MAD (82 atoms): 707 s on 16 vCPUs (AMD EPYC).", "anneals by molecular dynamics, and relaxations with a learned potential, and not DFT (70 atoms): 83 s on one shared H100.", "relaxations with a learned potential, and not DFT (70 atoms): 1 s on one shared H100.", "rev-vdW-DF2 relaxation of a slab in our DFT code, 4 runs (70 atoms): 28 to 40 s each on 16 vCPUs (AMD EPYC).", "rev-vdW-DF2 single point on a slab in our DFT code, with a search for lower electronic states, 3 runs (70 to 77 atoms): 16 to 306 s each on 16 vCPUs (AMD EPYC).", "a search for a fragment's poses with the learned potential PET-MAD (70 atoms): 134 s on 16 vCPUs (AMD EPYC).", "a search for a step's saddles with the learned potential PET-MAD, 2 runs (71 to 77 atoms): 912 to 963 s each on 16 vCPUs (AMD EPYC, Intel Xeon).", "a search for a fragment's poses among spectators with the learned potential PET-MAD (76 atoms): 280 s on 16 vCPUs (AMD EPYC).", "rev-vdW-DF2 search for a saddle and its ends in our DFT code, with the learned potential PET-MAD choosing the steps (77 atoms): 803 s on 16 vCPUs (Intel Xeon).", "r²SCAN+rVV10 single point on a slab in our DFT code, with a search for lower electronic states, 2 runs (70 to 77 atoms): 106 to 137 s each on 16 vCPUs (AMD EPYC).", "optB88-vdW single point on a slab in our DFT code, with a search for lower electronic states, 2 runs (70 to 77 atoms): 38 to 109 s each on 16 vCPUs (AMD EPYC, Intel Xeon).", "RPBE single point on a slab in our DFT code, with a search for lower electronic states, 2 runs (70 to 77 atoms): 28 to 105 s each on 16 vCPUs (AMD EPYC, Intel Xeon).", "rev-vdW-DF2 force constants of an adsorbate by finite differences in our DFT code, 2 runs (77 atoms): 195 to 1,273 s each on 16 vCPUs (AMD EPYC, Intel Xeon)."]}